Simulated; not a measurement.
{"formula": "Zn2SnSiP4", "space_group": "I-4", "property": "point defect", "of": {"defect": "Sn vacancy"}, "method": {"name": "HSE06 supercell at one k-point, with the atoms held where r²SCAN left them after a search in PBEsol, and corrected for its size", "program": "VASP 6.6.1, with our DFT code for the band gap and the permittivities, and pydefect 0.10.1 for the correction", "known_error": "This sort of defect wasn't checked systematically, but donors' levels deeper than 0.1 eV were 0.3 eV from measured ones on average, and anion vacancies' 0.5 eV."}, "notes": ["The remaining notes are on the crystal's structure and ground state.", "The gap in r²SCAN is typically 20 to 30% too narrow, by our tests."], "caution": "Some of these results are doubtful; see the notes after them.", "values": {"host_band_gap_eV": 1.95, "stable_charges": null, "transition_levels": [{"charges": "+2/+1", "above_valence_band_eV": null, "below_conduction_band_eV": null}, {"charges": "+1/0", "above_valence_band_eV": null, "below_conduction_band_eV": null}, {"charges": "0/-3", "above_valence_band_eV": 1.71, "below_conduction_band_eV": 0.24}, {"charges": "-3/-4", "above_valence_band_eV": null, "below_conduction_band_eV": null}]}, "structure": {"cell": {"a": 5.512, "c": 10.9}, "sites": [["Zn", "2a", 0, 0, 0], ["Zn", "2c", 0, 0.5, 0.25], ["Sn", "2b", 0, 0, 0.5], ["Si", "2d", 0, 0.5, 0.75], ["P", "8g", 0.2284, 0.2482, 0.8667]], "relaxed_in": "r²SCAN", "starting_structure": "a calculated one from the Open Quantum Materials Database"}, "ground_state": {"method": "r²SCAN", "program": "our DFT code", "energy_above_hull_meV_per_atom": 9, "magnetic_order": "none"}, "notes_on_the_results": {"notes": ["Charges from +2 to −4 were calculated, in a supercell of 48 atoms whose images lie 10.3 Å apart. There, at one mean-value k-point, away from Γ, VASP relaxed 43 defect structures with PBEsol, and then, with r²SCAN, the best at each charge that the defect held. A relaxation stops, often at its first step in the second functional, once it is predicted to gain under 4 meV more in the first or 8 meV in the second, and that gain is counted. One that runs out of steps may have up to 50 meV left. The size correction (after Kumagai and Oba) uses a static permittivity of 12.1.", "VASP then ran HSE06 on eight of the defect's structures and on the perfect cell, with the atoms held. Those are the states that were stable in r²SCAN or might become so, and the hybrid hasn't tested any other charge. The valence-band top is the perfect cell's highest level, moved by r²SCAN's step from its k-point to the true top, and the gap of 1.9 eV is HSE06's by our DFT code. These values leave out spin–orbit coupling, which narrows the ground state's gap by 0.02 eV.", "A hybrid can put a charge's structures and spins in another order than r²SCAN does, and tends to favour bonds between anions. So any other one that r²SCAN had relaxed was to be repeated too, if by r²SCAN's differences of energy it would come within 0.2 eV of being stable in HSE06, or within 0.8 eV where it has more such bonds than r²SCAN's choice. That added one run, at a charge of −2, but that changes none of the stable states.", "The level (0/−3) lies 1.71 eV above the valence-band top and 0.24 eV below the conduction-band bottom.", "At a charge of −4, its 4 nearest P (at first 2.51 Å away) move about 0.25 Å inwards. At a charge of −3, with one unpaired electron and 63% of the atoms' spin on two P, its 4 nearest P (at first 2.51 Å away) move about 0.25 Å inwards. At a charge of 0, one P atom nearby moves 2.5 Å, into the empty site, and then has 3 P at 2.24 to 2.27 Å. At a charge of +1, with one unpaired electron and 51% of the atoms' spin on one Si, one P atom nearby moves 2.5 Å, into the empty site, and then has 3 P at 2.26 Å. At a charge of +2, one P atom nearby moves 2.5 Å, into the empty site, and then has 3 P at 2.26 Å.", "At a charge of −2 or above, the vacancy's holes can bond the anions around it in many ways. So further starting structures brought those anions together, or moved one towards the empty site. The most promising new structures, if any, were also relaxed in r²SCAN, and count where it finds them clearly lower. A still lower one isn't ruled out. That near the conduction-band bottom, and at so high a charge, (0/−3) and (−3/−4) may not lie in the gap at all, given the error of the correction for the cell's size.", "At a charge of 0, +1 and +2 it has in effect become P on Sn's site beside a vacancy of P. No barrier to that change was calculated, so a plain vacancy may persist, with other levels. Only the nearest neighbours are listed, so longer bonds may be left out.", "The study in r²SCAN has these doubts, which the hybrid hasn't tested. With the Fermi level at the conduction-band bottom, Zn on Sn's site and a distant vacancy of Zn together cost 2.5 eV less, so there this vacancy may turn into such a pair.", "Separate calculations, on this crystal or similar ones, suggest that, at a charge of +1, 0, −1, −2, −3 or −4, the vacancy may have a lower structure than this search found. So the values that this is estimated to change most aren't given, and others may be off by some tenths of an eV. The other values and notes are for the structures that were found, which may persist behind a barrier that wasn't calculated."]}, "run_times": {"this_property": ["Our DFT code, r²SCAN single point (8 atoms, 4×4×4 k-mesh): 6 s on 4 vCPUs (Intel Xeon 6975P-C).", "Our DFT code, HSE06 single point with band energies (8 atoms, 5×5×5 k-mesh, bands at 6 k-points): 51 s on 16 vCPUs (AMD EPYC).", "Our DFT code, r²SCAN single point with band energies (8 atoms, 128 k-points, bands at 4 k-points): 5 s on 4 vCPUs (Intel Xeon 6975P-C).", "Our DFT code, r²SCAN DFPT Γ-point phonons, permittivity and Born charges with their ground state (8 atoms, 5×5×5 k-mesh, further k-points of its own for the field's response): 18 s on 16 vCPUs (AMD EPYC).", "pydefect, finite-size charge corrections, 54 runs: 2 to 4 s each on 4 vCPUs (AMD EPYC), summing to 2.3 min.", "Its runs, timed or not, include those on the perfect crystal, and the semilocal search for the defect's structures."]}}